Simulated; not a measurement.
{"formula": "AgHg2AlTe4", "space_group": "I-42m", "property": "surface energy and band edges", "of": {"face": "(0 0 1)", "termination": "half a plane of Hg, with 2 Te at 1.67 Å beneath it as cut"}, "method": {"name": "r²SCAN+rVV10 on a slab, with HSE06 for the band edges that are marked so", "program": "dft", "known_error": "In our tests on ten faces, ionisation energies were on average 0.4 eV off in HSE06 and 0.8 in r²SCAN, and up to 1.1 and 1.7 too low (MgO), and seven faces' affinities 0.3 and 0.4 eV off on average, and up to 0.9 and 1.2; the surface energy is untested."}, "notes": ["The cut leaves half of one plane on each side, and a face that ends in a whole plane can have very different values.", "The cut breaks 9.7 Hg–Te (2.82 Å) bonds per nm², for the two new faces together.", "The slab is bare and stoichiometric. A learned potential (PET-OMat) chose its cut and starting positions, from which r²SCAN+rVV10 relaxed it, with its middle held. A reconstruction may have been missed.", "The remaining notes are on the crystal's structure and ground state.", "The ground state's two gaps alone don't show whether spin–orbit coupling has inverted the bands.", "r²SCAN+rVV10 puts Cu's and Ag's filled d levels too high, so such a compound's gap is typically 0.6 to 1.1 eV too narrow, and can close.", "With spin–orbit coupling a gap in r²SCAN+rVV10 is usually too narrow, unless the bands are inverted, so it needn't be nearer the real one than the gap without."], "caution": "Some of these results are doubtful; see the notes after them.", "values": {"surface_energy_J_per_m2": 0.25, "ionisation_energy_eV": 5.06, "electron_affinity_eV": 4.51, "ionisation_energy_hse06_eV": 5.28, "electron_affinity_hse06_eV": 4.31, "gap_at_face_eV": 0.54, "tensile_surface_stress_averaged_over_directions_N_per_m": 0.3, "outer_atoms_move_out_from_slab_middle_A": {"Hg": -1.42}}, "structure": {"cell": {"a": 6.433, "c": 12.531}, "sites": [["Ag", "2a", 0, 0, 0], ["Hg", "4d", 0, 0.5, 0.25], ["Al", "2b", 0, 0, 0.5], ["Te", "8i", 0.2401, 0.2401, 0.3834]], "relaxed_in": "r²SCAN+rVV10", "starting_structure": "a calculated one from the Alexandria database", "slab": {"atoms": 24, "thickness_A": 18.8, "surface_cell": {"a": 6.43, "b": 6.43, "gamma": 90.0}}}, "ground_state": {"method": "r²SCAN+rVV10", "program": "dft", "energy_above_hull_meV_per_atom": 2, "magnetic_order": "none"}, "notes_on_the_results": {"notes": ["Relaxing moves Hg atoms by up to 1.4 Å, so the values are of a face that has rearranged, and may no longer end as it was cut.", "The values leave out spin–orbit coupling, which takes the crystal's gap from 0.54 to 0.33 eV, and can move both band edges. If it inverts the bands, the real face may have states that cross the gap."]}, "run_times": {"this_property": ["The learned potential PET-OMat, first guess at the structure, which DFT may not use (8 atoms): 7 s on 4 vCPUs (Intel Xeon).", "The learned potential PET-OMat, screening and relaxations of candidate slabs, 3 runs (at most 128 atoms): from 62 s (1 face) to 4.3 min (13 faces) on 16 vCPUs, summing to 6.5 min.", "r²SCAN+rVV10 relaxation in a fixed cell, 7 runs (cell with vacuum): from 24 s (16 atoms, 16 k-points, 6 steps) to 1.7 min (48 atoms, 8 k-points, 6 steps) on 16 vCPUs (AMD EPYC), summing to 6.6 min.", "r²SCAN+rVV10 single point, 5 runs: from 18 s (8 atoms, 128 k-points) to 41 s (16 atoms, 60 k-points) on 4 vCPUs (AMD EPYC), summing to 2.4 min.", "r²SCAN+rVV10 single point, 9 runs (cell with vacuum): from 18 s (24 atoms, 9 k-points) to 80 s (48 atoms, 10 k-points) on 16 vCPUs (AMD EPYC), summing to 5.6 min.", "r²SCAN+rVV10 single point with band energies, 3 runs (cell with vacuum): from 34 s (24 atoms, 25 k-points, bands at 16 k-points) to 1.9 min (40 atoms, 16 k-points, bands at 20 k-points) on 16 vCPUs (AMD EPYC), summing to 3.5 min.", "r²SCAN+rVV10 single point with band energies (8 atoms, 75 k-points, bands at 1 k-point): 11 s on 4 vCPUs (AMD EPYC).", "HSE06 single point with band energies (8 atoms, 75 k-points, bands at 2 k-points): 50 s on 16 vCPUs (AMD EPYC).", "HSE06 single point, 4 runs: from 39 s (8 atoms, 75 k-points) to 15 min (24 atoms, 9 k-points, cell with vacuum) on 16 vCPUs (AMD EPYC), summing to 30 min.", "Together these used 14 vCPU-hours.", "These runs were for 4 cuts of its faces together."]}}